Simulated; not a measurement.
{"formula": "Ba2CaTeO6", "space_group": "Fm-3m", "property": "spin–orbit splittings at the band edges", "method": {"name": "r²SCAN with spin–orbit coupling", "program": "dft", "known_error": "In our tests on 11 semiconductors with no atom heavier than tellurium, r²SCAN's split-off energies were typically 5% under the measured ones (in Carrier and Wei, arXiv:cond-mat/0403409), while its gaps are usually too narrow, and its spin splittings have had only one test against measurement (Sakano et al., arXiv:1205.3005)."}, "notes": ["The bands, and so the gap, were made self-consistent with spin–orbit coupling, with no atom moved.", "The crystal has an inversion, which with time reversal keeps every level twofold, so no band's spins are split.", "The remaining notes are on the crystal's structure and ground state.", "The gap in r²SCAN is typically 20 to 30% too narrow, by our tests."], "values": {"r²SCAN_gap_without_the_coupling_eV": 4.17, "r²SCAN_gap_with_the_coupling_eV": 4.18, "valence_top_at": "Γ", "conduction_bottom_at": "Γ", "valence_split_off_energy_eV": 0.018, "valence_spin_splitting_meV": 0, "valence_spin_splitting_coefficient_α_eV_Å": 0, "conduction_spin_splitting_meV": 0, "conduction_spin_splitting_coefficient_α_eV_Å": 0}, "structure": {"cell": {"a": 8.41}, "sites": [["Ba", "8c", 0.25, 0.25, 0.25], ["Ca", "4a", 0, 0, 0], ["Te", "4b", 0.5, 0.5, 0.5], ["O", "24e", 0.2705, 0, 0]], "relaxed_in": "r²SCAN", "starting_structure": "a calculated one from the Materials Project"}, "ground_state": {"method": "r²SCAN", "program": "dft", "energy_above_hull_meV_per_atom": 0, "magnetic_order": "none"}, "notes_on_the_results": {"notes": ["Without the coupling, the valence edge at Γ is a threefold level. With it, the edge there is fourfold, counting spins, and a twofold level lies 18 meV lower, which is the split-off energy.", "Without the coupling, the conduction edge isn't a threefold level that lies clear of the other bands, so it gets no split-off energy."]}, "run_times": {"this_property": ["r²SCAN+SOC single point with band energies (10 atoms, 4×4×4 k-mesh, with a search for the band edges): 17 s on 16 vCPUs (AMD EPYC)."]}}